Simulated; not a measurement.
{"formula": "Cs2SCl4", "space_group": "I4/mmm", "property": "refractive index and optical absorption", "method": {"name": "r²SCAN+rVV10 by independent particles, moved to HSE06's gap, without excitons, local fields, phonons or spin–orbit coupling", "program": "dft", "known_error": "In our tests on 54 crystals with direct gaps over 1.2 eV, it missed the refractive index measured below the gap by 3% on average, while Abbe numbers were about a quarter too high, and absorption near the edge was often only half the measured."}, "notes": ["Local fields, which are strong in a molecule or a molecular ion, would lower the index most along its bonds, and can halve the birefringence.", "The onsets share the error of HSE06's gap. In our tests on 150 semiconductors to which it gave 1 to 4 eV, HSE06 missed the measured gap by 0.3 eV on average, and was up to about 1 eV too narrow in ionic ones.", "Coordinates of k are in the reciprocal axes of the conventional cell.", "The remaining notes are on the crystal's structure and ground state.", "The gap of a halide in r²SCAN+rVV10 is typically 25 to 35% too narrow, by our tests."], "structure": {"cell": {"a": 7.286, "c": 9.424}, "sites": [["Cs", "4d", 0, 0.5, 0.25], ["S", "2a", 0, 0, 0], ["Cl", "8h", 0.23, 0.23, 0]], "relaxed_in": "r²SCAN+rVV10", "starting_structure": "a calculated one from the Alexandria database"}, "values": {"refractive_index_at_long_wavelengths": 1.81, "electronic_permittivity": 3.29, "refractive_index_at_589_nm": 1.88, "refractive_index_at_589_nm_by_polarisation": {"across c": 2.01, "along c": 1.58}, "birefringence_at_long_wavelengths": 0.356, "birefringence_at_589_nm": 0.421, "abbe_number": 18, "onset_of_direct_absorption_at_1_per_μm_eV": 4.55, "onset_above_band_gap_eV": 1.0, "onset_of_direct_absorption_at_10_per_μm_eV": 4.58, "direct_absorption_at_589_nm_per_μm": 0, "efficiency_of_an_ideal_solar_cell_0.5_μm_thick_by_direct_absorption_percent": 0.2}, "ground_state": {"method": "r²SCAN+rVV10", "program": "dft", "energy_above_hull_meV_per_atom": 79, "magnetic_order": "none"}, "notes_on_the_results": {"notes": ["Every transition is moved up by 1.00 eV, which makes the least direct gap 3.58 eV, as in HSE06. The band gap in HSE06 is 3.55 eV, and without phonons nothing is absorbed between the two.", "The transition across r²SCAN+rVV10's least direct gap, at a point near k = (0.5, 0, 0), is weak: its Kane energy 2|p|²/m is 0.01 eV, as a mean over polarisations (0.00 across c and 0.04 along c). The first transition at that point whose mean Kane energy is 1 eV or more lies 1.01 eV higher.", "Direct absorption that is under 1 per μm, but can still matter in a thick piece, begins at the least direct gap of 3.58 eV.", "Some polarisation reaches 1 per μm at 4.54 eV, and at 5.60 eV all of them do, a spread of 1.06 eV. By axis, it is first reached at 4.54 eV across c and 5.60 eV along c.", "Up to 11 eV, the mean ε₂, smoothed by 0.1 eV, has peaks of 7.2 at 4.9 eV and 5.8 at 5.9 eV."]}, "run_times": {"this_property": ["HSE06 single point with band energies (7 atoms, 75 k-points, bands at 5 k-points): 14 s on 16 vCPUs (Intel Xeon).", "r²SCAN+rVV10 single point with independent-particle optics (7 atoms, 75 k-points, 69 bands, k·p interpolation between the k-points): 16 s on 4 vCPUs (AMD EPYC).", "r²SCAN+rVV10 single point with independent-particle optics (7 atoms, 75 k-points, 1 k-point for the optics, 18 empty bands): 11 s on 4 vCPUs (AMD EPYC).", "Together these used 5.5 vCPU-minutes."]}}